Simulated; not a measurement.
{"what": "The passage of one Ta atom through monolayer 1H-MoS₂ with one S vacancy in the upper face, at 4% biaxial tension.", "series": ["Metals through monolayer 1H-MoS₂ with one S vacancy in the upper face, at 4% biaxial tension (the metal changes)", "Ta through monolayer 1H-MoS₂ with one S vacancy in the upper face, under biaxial tension (the strain changes)"], "method": "Plane-wave PAW DFT in our DFT code, with a smooth cutoff about 450 eV, Gaussian smearing of 0.01 eV, a dipole correction and a search for lower electronic states at each minimum and top. Structures, and every value that names no other method, are from r²SCAN+rVV10 on Γ alone, at its own lattice constant. The values of HSE06+rVV10, rev-vdW-DF2, RPBE are single points at those structures, and not their own minima or saddles. HSE06's rVV10 has our DFT code's own fitted damping. RPBE has no dispersion. Each value under energies includes the change that r²SCAN+rVV10 gave on a Γ-centred 3×3 k-mesh. The periodic cell is neutral, with one guest, and the sheet free-standing, with no substrate, metal film or field. Energies are static, with no zero-point or thermal terms, and with collinear spin and no spin–orbit coupling.", "search": "The learned potential PET-MAD-S 1.6 proposed the structures: it dropped the atom on up to ten spots of each face (or of one, where they're alike) and put it at 16 random places in the sheet, all within 2.5 Å of the defect's middle, and relaxed 12 ways through, of which 3 had their minima relaxed in DFT. The minima and tops given here were then relaxed in r²SCAN+rVV10, with every atom free and the cell fixed, the tops by a climbing elastic band. The atom was also dropped into the widest channel, and straight over the potential's best landing, in r²SCAN+rVV10 itself. The path is the lowest over all those hops, which may be joined through copies by symmetry. Hops that looked far lower than the highest weren't climbed. No path was tried on which the atom stays behind in place of one of the sheet's, so a lower route may exist. Bands were split at their relaxed dips, which then count as stops.", "lab_check": "The barriers are unchecked, as we found no measured one for a metal's passage through a known opening. Against related measurements, mostly on supported sheets or bulk crystals, r²SCAN+rVV10 missed two of our marks. Taking a top under the free atom's energy plus 0.3 eV as passable, it gave 4 of 5 reported outcomes (3 of them inferred with DFT's help), but not the only one that was blocked, Au at bilayer silica. For K on graphene it gave a binding 46% (0.46 eV) stronger, and a height just over 7% lower, than those on graphite, against marks of 25% and 7%. It met our marks on 6 bond lengths in graphene's holes (1.2% off on average; 4 are EXAFS fits of N-doped carbon powders) and on adatoms' sites and magnetism (5 of 6 right, but not Co's site).", "known_errors": "The search can miss a lower path or minimum. A second one, with other random starts and twice the effort, moved 5 of 58 random cases' barriers by over 0.1 eV: one down by 0.4 eV (53%), and four up by 8 to 14%. Another learned potential led DFT to a barrier over 0.1 eV lower in 2 of 27 (by 4 to 5%), and to such a deeper minimum in 1 of 28 (by 7% of its binding). Cells about twice as large moved 10 barriers by 0.05 eV on average (1.5% of their mean, but 45% of the smallest), and their binding energies by up to 7%, though the cases that depend most on the k-mesh weren't among them. In 4 cases VASP, on the same structures, differed by up to 0.02 eV in the barrier (at most 8%) and up to 0.13 eV in the binding energy (29% of that one).", "definitions": "A minimum counts if the guest has pulled none of the sheet's atoms from its place and lies within 3.3 Å of the defect's axis, or else only where no other was found. A landing is the lowest such one that an atom dropped from that side relaxed into, which can lie within the sheet, or at which the proposed paths stopped at over 2.1 Å from the middle on that side, if the way from there has the same top. A barrier is the path's top over that landing, so it leaves out the energy to get away again afterwards. The binding energy is the free atom's and the empty sheet's, less that of the deepest minimum that counts, which needn't lie on the path. A height is over the sheet's middle plane, as that lies about the atom. The solid metal is bcc Ta. A stop at which one of the sheet's atoms has crossed to the other face is no landing.", "empty_sheet": {"cell": "Mo27S53", "unstrained_lattice_constant_A": 3.172, "faces_are_alike": false, "widest_straight_channel_radius_to_the_nuclei_A": 1.86, "cell_moment_muB": {"r²SCAN+rVV10": 0.0, "HSE06+rVV10": 0.0, "rev-vdW-DF2": 0.0, "RPBE": 0.0}, "highest_filled_and_lowest_empty_level_from_the_upper_vacuum_eV": {"r²SCAN+rVV10": [-5.86, -5.12], "HSE06+rVV10": [-6.14, -5.01]}, "about": "This is the lowest form that was found from starts near the plain cut. One whose atoms have hopped to other sites could be lower.", "largest_move_as_the_opening_relaxed_A": 0.09}, "free_atom_moment_muB": {"r²SCAN+rVV10": 3.0, "HSE06+rVV10": 3.0, "rev-vdW-DF2": 3.0, "RPBE": 3.0}, "outcome": "On the way from below the atom meets a trap, out of which it has to climb about 2.0 eV in r²SCAN+rVV10, more than the barrier from that side. A negative barrier means that those single points put the top's structure under the landing's, so that they show no barrier at that structure. In r²SCAN+rVV10 the opening holds the atom 3.2 eV more tightly than the perfect sheet does, so getting away costs more than passing.", "energies": {"barrier_from_above_eV": {"r²SCAN+rVV10": 2.0, "HSE06+rVV10": 1.79, "rev-vdW-DF2": 2.0, "RPBE": 2.04}, "barrier_from_below_eV": {"r²SCAN+rVV10": 0.12, "HSE06+rVV10": -0.08, "rev-vdW-DF2": 0.07, "RPBE": 0.23}, "binding_energy_eV": {"r²SCAN+rVV10": 6.91, "HSE06+rVV10": 7.37, "rev-vdW-DF2": 6.72, "RPBE": 5.7}, "top_over_the_free_atom_eV": {"r²SCAN+rVV10": -4.91, "HSE06+rVV10": -5.58, "rev-vdW-DF2": -4.72, "RPBE": -3.66}, "deepest_minimum_over_the_solid_metal_eV": {"r²SCAN+rVV10": 1.4}, "top_over_the_solid_metal_eV": {"r²SCAN+rVV10": 3.4}, "deepest_minimum_over_an_adatom_on_the_perfect_sheet_eV": {"r²SCAN+rVV10": -3.22, "HSE06+rVV10": -3.85, "rev-vdW-DF2": -3.04, "RPBE": -2.88}, "top_over_an_adatom_on_the_perfect_sheet_eV": {"r²SCAN+rVV10": -1.22, "HSE06+rVV10": -2.07, "rev-vdW-DF2": -1.04, "RPBE": -0.84}}, "agreement": {"barrier_from_above": "The 4 functionals span 0.25 eV (12% of r²SCAN+rVV10's value), and agree on the sign.", "binding_energy": "The 4 functionals span 1.67 eV (24% of r²SCAN+rVV10's value), and agree on the sign.", "top_over_the_free_atom": "The 4 functionals span 1.92 eV (39% of r²SCAN+rVV10's value), and agree on the sign."}, "rates": {"about": "log₁₀ of the passages a second of an atom at the upper landing, by Arrhenius's law with an assumed, and not calculated, attempt frequency of 10¹³ per second. It leaves out getting away on the far side, and the atom's leaving by easier ways.", "at_100_C": {"r²SCAN+rVV10": -14.0, "HSE06+rVV10": -11.2, "rev-vdW-DF2": -14.0, "RPBE": -14.6, "spread_in_decades": 3.4}, "at_400_C": {"r²SCAN+rVV10": -2.0, "HSE06+rVV10": -0.4, "rev-vdW-DF2": -2.0, "RPBE": -2.3, "spread_in_decades": 1.9}}, "landing_from_above": {"height_A": 1.18, "nearest_neighbours_A": {"Mo": [2.52, 2.52, 2.83, 3.4], "S": [2.54, 2.67, 2.68]}, "guest_hirshfeld_moment_muB": 0.02, "guest_bader_charge_e": 1.13, "largest_move_of_a_sheet_atom_A": 0.46, "cell_moment_muB": {"r²SCAN+rVV10": 1.0, "HSE06+rVV10": 1.0, "rev-vdW-DF2": 1.0, "RPBE": 1.0}, "highest_filled_and_lowest_empty_level_from_the_upper_vacuum_eV": {"r²SCAN+rVV10": [-5.6, -5.0], "HSE06+rVV10": [-5.9, -4.86]}}, "landing_from_below": {"height_A": -1.75, "nearest_neighbours_A": {"S": [2.26, 2.35, 2.4], "Mo": [2.59, 2.69, 3.01]}, "guest_hirshfeld_moment_muB": 0.03, "guest_bader_charge_e": 1.38, "sheet_bonds_opened": ["Mo–S from 2.44 to 3.73 Å"], "largest_move_of_a_sheet_atom_A": 1.02, "cell_moment_muB": {"r²SCAN+rVV10": 1.0, "HSE06+rVV10": 1.0, "rev-vdW-DF2": 1.0, "RPBE": 1.0}, "highest_filled_and_lowest_empty_level_from_the_upper_vacuum_eV": {"r²SCAN+rVV10": [-5.64, -5.11], "HSE06+rVV10": [-5.97, -5.04]}}, "top_of_the_path": {"height_A": 0.24, "nearest_neighbours_A": {"S": [2.41, 2.43, 2.56, 2.59, 2.83], "Mo": [2.58, 2.62, 2.62]}, "guest_hirshfeld_moment_muB": 0.19, "guest_bader_charge_e": 1.45, "sheet_bonds_opened": ["Mo–S from 2.41 to 4.17 Å", "Mo–S from 2.42 to 3.51 Å"], "sheet_bonds_made": ["Mo–S from 4.09 to 2.61 Å"], "largest_move_of_a_sheet_atom_A": 1.4, "cell_moment_muB": {"r²SCAN+rVV10": 1.0, "HSE06+rVV10": 1.0, "rev-vdW-DF2": 1.0, "RPBE": 1.0}, "highest_filled_and_lowest_empty_level_from_the_upper_vacuum_eV": {"r²SCAN+rVV10": [-5.88, -5.46], "HSE06+rVV10": [-6.19, -5.42]}, "energy_of_bending_the_sheet_alone_eV": 5.54}, "path": {"about": "From above to below, in r²SCAN+rVV10, without the finer mesh. Energies count from the landing from above, and the images' include the smearing's entropy.", "steps": [{"minimum_eV": 0.0, "height_A": 1.18, "nearest_neighbours_A": {"Mo": [2.52, 2.52, 2.83, 3.4], "S": [2.54, 2.67, 2.68]}}, {"hop": "climbed", "top_eV": 1.5, "images_height_A": [1.18, 1.14, 0.98, 0.84, 0.78], "images_eV": [0.0, 0.53, 1.5, 1.39, 1.17], "images_cell_moment_muB": [1.0, 1.0, 1.0, 1.0, 1.0]}, {"minimum_eV": 1.17, "height_A": 0.78, "nearest_neighbours_A": {"S": [2.43, 2.53, 2.69, 2.71, 2.81], "Mo": [2.56, 2.68, 2.82, 3.33]}}, {"hop": "climbed", "top_eV": 1.97, "images_height_A": [0.78, 0.52, 0.24, 0.12, 0.01], "images_eV": [1.17, 1.64, 1.97, 1.36, 1.17], "images_cell_moment_muB": [1.0, 1.0, 1.0, 1.0, 1.0]}, {"minimum_eV": 1.17, "height_A": 0.01, "nearest_neighbours_A": {"S": [2.38, 2.39, 2.57, 2.58, 2.7], "Mo": [2.54, 2.68, 2.69]}}, {"hop": "climbed", "top_eV": 1.74, "images_height_A": [0.01, -0.23, -0.66, -0.89, -1.02], "images_eV": [1.17, 1.35, 1.74, 1.65, 1.2], "images_cell_moment_muB": [1.0, 1.0, 1.0, 1.0, 1.0]}, {"minimum_eV": 1.2, "height_A": -1.02, "nearest_neighbours_A": {"S": [2.35, 2.37, 2.44, 2.62, 2.64], "Mo": [2.53, 2.75, 2.95]}}, {"hop": "climbed", "top_eV": 1.2, "images_height_A": [-1.02, -1.04, -1.04, -1.05, -1.06], "images_eV": [1.2, 1.2, 1.16, 1.14, 1.14], "images_cell_moment_muB": [1.0, 1.0, 1.0, 1.0, 1.0]}, {"minimum_eV": 1.14, "height_A": -1.06, "nearest_neighbours_A": {"S": [2.33, 2.39, 2.42, 2.57, 2.71], "Mo": [2.5, 2.69, 2.99]}}, {"hop": "climbed", "top_eV": 1.33, "images_height_A": [-1.05, -1.06, -1.11, -1.11], "images_eV": [1.14, 1.33, 0.91, 0.78], "images_cell_moment_muB": [1.0, 1.0, 1.0, 1.0]}, {"minimum_eV": 0.78, "height_A": -1.11, "nearest_neighbours_A": {"S": [2.25, 2.42, 2.45, 2.59], "Mo": [2.62, 2.65, 3.11, 3.22]}}, {"hop": "climbed", "top_eV": 1.92, "images_height_A": [-1.11, -1.13, -1.15, -1.25, -1.05, -1.45, -1.41, -1.35, -1.29], "images_eV": [0.78, 1.23, 1.71, 1.97, 1.64, 1.65, 1.67, 0.31, 0.0], "images_cell_moment_muB": [1.0, 1.0, 1.0, 1.0, 1.0, 1.0, 1.0, 1.0, 1.0]}, {"minimum_eV": 0.0, "height_A": -1.29, "nearest_neighbours_A": {"Mo": [2.52, 2.52, 2.83, 3.4], "S": [2.54, 2.67, 2.68]}}, {"hop": "climbed", "top_eV": 1.9, "images_height_A": [-1.29, -1.37, -1.47, -1.47, -1.78, -1.75], "images_eV": [0.0, 0.56, 1.7, 1.67, 1.97, 1.87], "images_cell_moment_muB": [1.0, 1.0, 1.0, 1.0, 1.0, 1.0]}, {"minimum_eV": 1.87, "height_A": -1.75, "nearest_neighbours_A": {"S": [2.26, 2.35, 2.4], "Mo": [2.59, 2.69, 3.01]}}], "crosses_this_far_from_the_axis_A": 1.9, "higher_paths_tops_eV": [2.19, 2.6, 2.61]}, "structures": {"about": "Cartesian positions in Å, from r²SCAN+rVV10, of the guest and of 24 of the sheet's atoms about its way.", "cell": [[14.847, 8.572, 0.0], [-14.847, 8.572, 0.0], [0.0, 0.0, 17.0]], "empty": ["Mo 3.27 -1.89 -0.02", "Mo 1.63 0.94 -0.04", "S 3.23 0.00 1.50", "S 3.29 0.02 -1.54", "Mo -1.63 0.94 -0.04", "S 0.00 0.00 -1.51", "Mo -3.30 3.80 0.00", "S -1.61 2.80 1.50", "S -1.66 2.84 -1.54", "Mo 0.00 3.77 -0.02", "S 1.61 2.80 1.50", "S 1.66 2.84 -1.54", "S 0.00 5.68 1.51", "S 0.00 5.71 -1.52", "Mo 3.30 3.80 0.00", "Mo -3.27 -1.89 -0.02", "S -1.62 -2.80 1.50", "S -1.62 -2.86 -1.54", "Mo 0.00 -1.89 -0.04", "S 1.62 -2.80 1.50", "S 1.62 -2.86 -1.54", "Mo -4.94 0.95 0.00", "S -3.23 0.00 1.50", "S -3.29 0.02 -1.54"], "landing_from_above": ["Ta 0.00 0.65 1.21", "Mo 3.34 -1.91 -0.02", "Mo 2.03 1.06 -0.23", "S 3.41 0.02 1.44", "S 3.53 -0.11 -1.68", "Mo -2.03 1.05 -0.23", "S 0.00 0.10 -1.27", "Mo -3.32 3.82 0.00", "S -1.61 2.76 1.50", "S -1.70 2.99 -1.61", "Mo 0.00 3.82 -0.01", "S 1.62 2.76 1.50", "S 1.70 2.99 -1.61", "S 0.00 5.69 1.54", "S 0.00 5.74 -1.50", "Mo 3.33 3.82 0.00", "Mo -3.34 -1.91 -0.02", "S -1.67 -2.79 1.55", "S -1.65 -2.85 -1.50", "Mo 0.00 -1.94 0.04", "S 1.67 -2.79 1.55", "S 1.65 -2.85 -1.50", "Mo -5.08 0.92 -0.06", "S -3.41 0.01 1.43", "S -3.53 -0.11 -1.68"], "landing_from_below": ["Ta -0.23 2.26 -1.95", "Mo 3.32 -1.88 0.02", "Mo 1.89 1.11 -0.14", "S 3.29 0.02 1.52", "S 3.46 -0.01 -1.55", "Mo -1.96 0.86 -0.44", "S 0.10 -0.02 -1.51", "Mo -3.42 3.79 -0.17", "S -1.58 2.76 1.09", "S -2.44 2.68 -2.20", "Mo 0.33 3.88 -0.01", "S 1.81 2.84 1.53", "S 2.03 3.02 -1.66", "S -0.01 5.76 1.55", "S 0.09 5.75 -1.52", "Mo 3.46 3.88 0.05", "Mo -3.36 -1.94 -0.05", "S -1.64 -2.81 1.46", "S -1.73 -2.94 -1.60", "Mo -0.06 -2.00 -0.17", "S 1.57 -2.78 1.46", "S 1.71 -2.89 -1.56", "Mo -5.05 0.92 -0.03", "S -3.28 0.01 1.40", "S -3.62 -0.18 -1.70"], "top_of_the_path": ["Ta -0.42 1.69 0.20", "Mo 3.42 -1.95 -0.04", "Mo 2.02 0.79 -0.06", "S 3.46 -0.12 1.56", "S 3.55 -0.09 -1.63", "Mo -1.90 -0.32 -0.58", "S 0.31 -0.03 -1.58", "Mo -3.30 3.90 0.04", "S -1.62 3.17 1.69", "S -1.54 3.06 -1.47", "Mo 0.00 4.24 0.08", "S 1.52 2.69 1.55", "S 1.58 2.89 -1.39", "S 0.01 6.01 1.65", "S 0.02 5.98 -1.52", "Mo 3.25 3.80 0.09", "Mo -3.65 -2.11 -0.08", "S -1.62 -2.69 1.36", "S -1.67 -2.71 -1.59", "Mo 0.26 -1.94 -0.11", "S 1.75 -2.81 1.52", "S 1.79 -2.92 -1.61", "Mo -5.04 0.91 -0.12", "S -3.35 -0.13 1.27", "S -3.78 -0.26 -1.89"]}, "run_times": ["relaxation with r²SCAN+rVV10 in our DFT code (3 atoms): 6 s on 8 vCPUs (AMD EPYC).", "starting structures, relaxed by the learned potential PET-MAD-S 1.6 (80 atoms): 50 s on 4 vCPUs (AMD EPYC).", "r²SCAN+rVV10 relaxations in our DFT code, with searches for lower electronic states, 39 runs (80 to 81 atoms): 116 to 5,502 s each on 16 vCPUs (AMD EPYC, AMD EPYC 9755, Intel Xeon, Intel Xeon 6975P-C).", "a search for resting places and paths, by the learned potential PET-MAD-S 1.6 (81 atoms): 1,939 s on 8 vCPUs (AMD EPYC).", "r²SCAN+rVV10 climbing elastic band in our DFT code, with a search for lower electronic states at its top, 16 runs (81 atoms): 1,068 to 8,346 s each on 16 vCPUs (AMD EPYC, AMD EPYC 9755, Intel Xeon).", "single points in our DFT code, with searches for lower electronic states, by r²SCAN+rVV10, rev-vdW-DF2, RPBE, 5 runs (1 to 81 atoms): 84 to 1,929 s each on 16 vCPUs (AMD EPYC, AMD EPYC 9755, Intel Xeon 6975P-C).", "HSE06+rVV10 single point in our DFT code, started from r²SCAN+rVV10's, with searches for lower electronic states, 3 runs (81 atoms): 38 to 103 s each on one H100.", "single points in our DFT code, with searches for lower electronic states, by r²SCAN+rVV10 (80 atoms): 490 s on 16 vCPUs (Intel Xeon 6975P-C).", "HSE06+rVV10 single point in our DFT code, started from r²SCAN+rVV10's, with searches for lower electronic states, 2 runs (1 to 80 atoms): 16 to 89 s each on one H200.", "r²SCAN+rVV10 relaxation of the solid metal in our DFT code (1 atoms): 20 s on 8 vCPUs (AMD EPYC)."]}